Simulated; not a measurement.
{"formula": "MnGeO", "space_group": "Cm", "property": "magnetic ground state among collinear orders", "method": {"name": "r²SCAN", "program": "dft", "known_error": "On oxides and halides that come out as metals without a U in our tests, it told rightly whether a magnet has a net moment or is an antiferromagnet in 25 of 44, and gave moments to 32 of 38 that have no magnetic order. Its competing phases and elements may have used any of our builds. Put on one zero, their energies agreed within 0.13 meV per atom in nine of ten, but about one magnetic run in fifty ended in another state."}, "notes": ["The moments are spins alone, and a site's is that within a sphere whose radius is about 0.4 of its atom's shortest bond.", "A label such as Mn1 counts that element's sites, in the structure's order.", "Plain r²SCAN's moments in the antiferromagnetic metals that we tested were about right where the measured ones are large, but 1 to 2 μB too high where those are about 2 μB or less. Plain r²SCAN also gives moments, small or large, to many metals that have no magnetic order.", "Without a U, r²SCAN can turn an insulating oxide or halide with moments into a metal.", "r²SCAN's large moments on Mn made several metals' volumes over 5% too large in our tests."], "caution": "Some of these results are doubtful; see the notes after them.", "values": {"magnetic_order": "antiferromagnetic", "kind_of_order_is_decided_in_this_method": true, "net_moment_μB_per_formula_unit": 0.0, "site_moments_μB": {"Mn1": [3.56, -3.56], "Mn2": [3.42, -3.42], "O1": [0.03, -0.03], "O2": [0.03, -0.03]}, "list_of_orders": [{"order": "the ground state's order (spins opposed in all of the Mn1–Mn1 pairs at 2.98 Å, half of the Mn1–Mn2 pairs at 3.46 Å, all at 4.06 Å and none of the Mn1–Mn1 pairs at 5.39 Å)", "energy_meV_per_magnetic_atom": -86}, {"order": "spins opposed in all of the Mn1–Mn1 pairs at 2.98 Å, half of the Mn1–Mn2 pairs at 3.46 Å, all at 4.06 Å and all of the Mn1–Mn1 pairs at 5.39 Å", "energy_meV_per_magnetic_atom": -81}, {"order": "spins opposed in all of the Mn1–Mn1 pairs at 2.98 Å, half of the Mn1–Mn2 pairs at 3.46 Å, none at 4.06 Å and all of the Mn1–Mn1 pairs at 5.39 Å", "energy_meV_per_magnetic_atom": -75}, {"order": "parallel spins", "energy_meV_per_magnetic_atom": 0}]}, "structure": {"cell": {"a": 13.21, "b": 2.889, "c": 5.336, "beta": 114.36}, "sites": [["Mn", "2a", 0, 0, 0], ["Mn", "2a", 0.3542, 0, 0.3685], ["Ge", "2a", 0.6441, 0, 0.4902], ["Ge", "2a", 0.6831, 0, 0.0133], ["O", "2a", 0.4874, 0, 0.2545], ["O", "2a", 0.8968, 0, 0.6237]], "relaxed_in": "r²SCAN", "starting_structure": "a calculated one from the Alexandria database"}, "ground_state": {"method": "r²SCAN", "program": "dft", "energy_above_hull_meV_per_atom": 292}, "notes_on_the_results": {"notes": ["By their coarse meshes of k-points, the list's energies can be several meV off.", "Another structure of this formula, one from Alexandria in space group Imm2, lies 12 meV per atom below the crystal.", "Spins are opposed in all of the Mn1–Mn1 pairs at 2.89 Å and in all of the Mn2–Mn2 pairs at 2.89 Å. The spins form (110) layers 1.0 to 1.8 Å apart, two up and two down.", "This is the lowest state found from 18 collinear starts. The list's distances and energies, per Mn, are from rougher runs with fewer k-points, on the structure relaxed from parallel spins. With the two compared states relaxed and with the full k-points, this state lies 122 meV per Mn below parallel spins. The list leaves out further states, from −71 up.", "In its magnetic order, a distortion strains the crystal by up to 0.3% and shifts atoms by up to 0.03 Å, which is averaged out in the structure that is given."]}}